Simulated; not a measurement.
{"formula": "BaZrSb2", "space_group": "R-3m", "property": "Bader charges", "method": {"name": "r²SCAN+rVV10, with Bader's analysis of the density", "program": "our DFT code", "known_error": "In our tests on over 100 crystals, our DFT code's and VASP's mean charges of an element differed by 0.01 e in the median, and by about 0.3 e at most, in perchlorates, where our DFT code's match a calculation with all the electrons."}, "notes": ["A Bader charge is not an oxidation state: in a salt it's usually smaller, and in an alloy it also counts how the atoms share the space.", "Our own script averages the atoms' charges, and gives any maximum of the density on a bond between two like atoms of a non-metal or metalloid to those atoms.", "Electrons between the atoms, as in an electride, count as an atom's unless the density has a maximum there.", "The values leave out spin–orbit coupling."], "values": {"mean_charges_e": {"Ba": 1.23, "Zr": 1.6, "Sb": -1.42}, "mean_basin_volumes_Å3": {"Ba": 28.7, "Zr": 16.9, "Sb": 41.5}}, "structure": {"cell": {"a": 4.353, "c": 23.535}, "sites": [["Ba", "3a", 0, 0, 0], ["Zr", "3b", 0, 0, 0.5], ["Sb", "6c", 0, 0, 0.2342]], "relaxed_in": "r²SCAN+rVV10", "starting_structure": "a calculated one from the Alexandria database"}, "ground_state": {"method": "r²SCAN+rVV10", "program": "our DFT code", "energy_above_hull_meV_per_atom": 14, "magnetic_order": "none"}, "run_times": {"this_property": ["Our DFT code, r²SCAN+rVV10 single point with Bader charges (4 atoms, 2,025 k-points): 32 s on 4 vCPUs (Intel Xeon)."]}}